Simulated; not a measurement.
{"formula": "Sc3CoAs2", "space_group": "Pnma", "property": "relaxed structure and formation energy", "method": {"name": "r²SCAN", "program": "dft", "known_error": "On compounds other than oxides and halides in our tests, it missed measured formation enthalpies by 0.06 eV per atom and volumes by 1.6% on average. Its competing phases and elements may have used any of our builds. Put on one zero, their energies agreed within 0.13 meV per atom in nine of ten, but about one magnetic run in fifty ended in another state."}, "notes": ["A learned potential took the relaxation's first steps, and DFT finished it. No distortion of lower symmetry was looked for, except any that an order of spins or orbitals brings, so the crystal may be unstable against one.", "The hull is built from a list of measured and predicted phases of these elements, in the same method. Most of those were relaxed by a learned potential and then loosely by DFT, which in a few left the potential's cell as it was.", "In our tests the cohesive energies of 22 transition metals missed by 0.4 eV per atom on average, and a compound carries its elements' errors in proportion.", "The states at the Fermi level are averaged over about 0.1 eV.", "A label such as Sc1 counts that element's sites, in the structure's order.", "The formation energy is relative to hcp Sc (ferromagnetic in r²SCAN, unlike the real metal; the moments lower that metal by about 40 meV per Sc atom), ferromagnetic fcc Co (lower in r²SCAN than its usual form) and black As (not its usual form).", "Our list of phases has no other structure of this formula, so none was compared.", "r²SCAN puts the magnetic metals Cr, Fe and Co too low in energy beside many of their compounds, so one that has been made can seem unstable, most of all where that element is among its competing phases. In our tests, the formation energies of CoSb, Co₂P, Zr₂Co, HfCo₂, FeGe, FeSi and Cr₃Si lay about 0.1 to 0.2 eV per atom above measured ones, but those of Pt's alloys with Cr or Fe (CrPt₃, FePt, FePt₃ and Fe₃Pt) lay about as far below."], "structure": {"cell": {"a": 10.441, "b": 3.898, "c": 10.647}, "sites": [["Sc", "4c", 0.0576, 0.25, 0.126], ["Sc", "4c", 0.2213, 0.25, 0.8014], ["Sc", "4c", 0.3829, 0.25, 0.0547], ["Co", "4c", 0.1328, 0.25, 0.3576], ["As", "4c", 0.3106, 0.25, 0.4966], ["As", "4c", 0.4862, 0.25, 0.8099]], "relaxed_in": "r²SCAN", "before_relaxation": {"source": "a calculated one from the Alexandria database", "space_group": "Pnma", "cell": {"a": 10.489, "b": 3.924, "c": 10.639}, "sites": [["Sc", "4c", 0.0551, 0.25, 0.1257], ["Sc", "4c", 0.2205, 0.25, 0.8025], ["Sc", "4c", 0.382, 0.25, 0.0567], ["Co", "4c", 0.1325, 0.25, 0.3594], ["As", "4c", 0.3103, 0.25, 0.4995], ["As", "4c", 0.4865, 0.25, 0.8102]]}}, "values": {"formation_energy_eV_per_atom": -1.091, "energy_above_hull_meV_per_atom": 69, "cohesive_energy_eV_per_atom": 4.85, "band_gap_eV": 0.0, "states_at_fermi_level_per_eV_per_atom": 0.33, "unenhanced_sommerfeld_coefficient_mJ_per_K2_per_mol_of_atoms": 0.77, "density_g_per_cm3": 5.27, "volume_Å3_per_atom": 18.05, "magnetic_order": "none", "dimensions_of_bonding": 3, "is_polar": false, "nearest_neighbours_Å": {"Co–As": 2.37, "Sc–Co": 2.55}, "neighbours": {"Sc1": "1 Co at 2.59 Å, 5 As (2 at 2.75, 2 at 2.80 and 1 at 2.89 Å) and 7 Sc at 3.48 to 3.59 Å", "Sc2": "2 Co at 2.55 Å, 5 As (4 at 2.73 to 2.87 and 1 at 3.38 Å) and 7 Sc at 3.18 to 3.59 Å", "Sc3": "3 Co (1 at 2.77 and 2 at 2.87 Å), 5 As (2 at 2.78, 1 at 2.82 and 2 at 2.87 Å) and 6 Sc at 3.18 to 3.48 Å", "Co": "3 As at 2.37 Å and 6 Sc at 2.55 to 2.87 Å", "As1": "1 Co at 2.37 Å and 8 Sc (7 at 2.75 to 2.89 and 1 at 3.38 Å)", "As2": "2 Co at 2.37 Å (111° apart) and 7 Sc at 2.73 to 2.82 Å"}, "shortest_distances_of_other_pairs_Å": {"Co–Co": 3.9}, "lowest_mixture_of_other_formulas": [{"formula": "ScAs", "space_group": "Fm-3m", "share_of_atoms": 0.667, "formation_energy_eV_per_atom": -1.593, "structure_is_from": "the Materials Project"}, {"formula": "ScCo", "space_group": "Pm-3m", "share_of_atoms": 0.333, "formation_energy_eV_per_atom": -0.295, "structure_is_from": "the Materials Project"}], "energy_above_that_mixture_meV_per_atom": 69}, "notes_on_the_results": {"notes": ["Through its 5 As, Sc1 shares edges with 11 Sc and 1 Co, and corners with 11 Sc (Sc–As–Sc 126 to 158°) and 5 Co. Through its 5 As, Sc2 shares a face with 1 Sc, edges with 7 Sc and 2 Co, and corners with 16 Sc (Sc–As–Sc 86 to 154°) and 3 Co. Through its 5 As, Sc3 shares a face with 1 Sc, edges with 8 Sc and 3 Co, and corners with 13 Sc (Sc–As–Sc 121 to 158°) and 2 Co. Through its 3 As, Co shares edges with 6 Sc, and corners with 10 Sc and 2 Co (Co–As–Co 111°).", "The relaxed crystal is itself among the listed phases, one from Alexandria.", "No lower state came from starting with parallel or opposed spins."]}, "run_times": {"relaxation_and_ground_state": ["The learned potential PET-OMat, first guess at the structure, which DFT may not use (24 atoms): 11 s on 4 vCPUs (Intel Xeon).", "r²SCAN single point, 5 runs: from 49 s (24 atoms, 24 k-points, spin-polarised) to 15 min (48 atoms, 54 k-points, spin-polarised, light settings) on 4 vCPUs, summing to 28 min.", "r²SCAN relaxation (24 atoms, 90 k-points, 5 steps): 51 s on 4 vCPUs (AMD EPYC 9R45).", "r²SCAN single point, 6 runs (24 atoms, 108 k-points, spin-polarised, light settings): 34 to 86 s each on 16 vCPUs (Intel Xeon), summing to 5.8 min.", "r²SCAN single point with band energies (24 atoms, 108 k-points, bands at 129 k-points): 2.5 min on 4 vCPUs (Intel Xeon Platinum 8488C).", "Together these used 3.7 vCPU-hours."]}}